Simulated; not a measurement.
{"formula": "AuPF6", "space_group": "Fm-3m", "property": "band gap", "method": {"name": "HSE06, without phonons or spin–orbit coupling, but for the values that name the coupling", "program": "dft", "known_error": "In our tests on 150 semiconductors to which it gave 1 to 4 eV, HSE06 missed the measured gap by 0.3 eV on average, and was up to about 1 eV too narrow in ionic ones."}, "notes": ["The change that spin–orbit coupling makes to the gap is from HSE06 made self-consistent with it.", "In our tests on 16 gaps under 4 eV, HSE06 with the coupling was 0.2 eV narrower than measured on average, and it can be 1 eV narrower in an ionic crystal."], "values": {"band_gap_eV": 3.43, "gap_type": "direct", "valence_top_at": "Γ", "conduction_bottom_at": "Γ", "least_direct_gap_eV": 3.43, "band_gap_with_spin_orbit_eV": 2.99, "gap_type_with_spin_orbit": "indirect, but nearly direct", "least_direct_gap_with_spin_orbit_eV": 3.0}, "structure": {"cell": {"a": 8.264}, "sites": [["Au", "4a", 0, 0, 0], ["P", "4b", 0.5, 0.5, 0.5], ["F", "24e", 0.3042, 0, 0]], "relaxed_in": "r²SCAN", "starting_structure": "a calculated one from the Alexandria database"}, "ground_state": {"method": "r²SCAN", "program": "dft", "energy_above_hull_meV_per_atom": 159, "band_gap_eV": 1.88, "band_gap_with_spin_orbit_eV": 1.46, "magnetic_order": "none"}, "notes_on_the_results": {"notes": ["The valence bands are as high at X, to within 0.01 eV."]}, "run_times": {"this_property": ["HSE06 single point (8 atoms, 4×4×4 k-mesh): 6 s on 16 vCPUs (Intel Xeon).", "HSE06 single point with band energies (8 atoms, 3×3×3 k-mesh, bands at 1 k-point): 19 s on 16 vCPUs (Intel Xeon).", "HSE06+SOC single point with band energies (8 atoms, 3×3×3 k-mesh, bands at 1 k-point): 29 s on 16 vCPUs (Intel Xeon).", "Together these used 14 vCPU-minutes."]}}